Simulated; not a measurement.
{"formula": "V2RhIr5", "space_group": "Amm2", "property": "Bader charges", "method": {"name": "r²SCAN, with Bader's analysis of the density", "program": "our DFT code", "known_error": "In our tests on over 100 crystals, our DFT code's and VASP's mean charges of an element differed by 0.01 e in the median, and by about 0.3 e at most, in perchlorates, where our DFT code's match a calculation with all the electrons."}, "notes": ["A Bader charge is not an oxidation state: in a salt it's usually smaller, and in an alloy it also counts how the atoms share the space.", "Our own script averages the atoms' charges, and gives any maximum of the density on a bond between two like atoms of a non-metal or metalloid to those atoms.", "Electrons between the atoms, as in an electride, count as an atom's unless the density has a maximum there.", "The values leave out spin–orbit coupling."], "values": {"mean_charges_e": {"V": 1.38, "Rh": -0.24, "Ir": -0.5}, "mean_basin_volumes_Å3": {"V": 8.5, "Rh": 13.9, "Ir": 15.8}}, "structure": {"cell": {"a": 4.319, "b": 5.426, "c": 9.364}, "sites": [["V", "2a", 0, 0, 0], ["V", "2b", 0.5, 0, 0.3319], ["Rh", "2a", 0, 0, 0.4984], ["Ir", "2b", 0.5, 0, 0.833], ["Ir", "4d", 0, 0.2482, 0.2493], ["Ir", "4e", 0.5, 0.2499, 0.0817]], "relaxed_in": "r²SCAN", "starting_structure": "a calculated one from the Open Quantum Materials Database"}, "ground_state": {"method": "r²SCAN", "program": "our DFT code", "energy_above_hull_meV_per_atom": 0, "magnetic_order": "none"}, "run_times": {"this_property": ["Our DFT code, r²SCAN single point with Bader charges (8 atoms, 864 k-points): 50 s on 4 vCPUs (AMD EPYC)."]}}